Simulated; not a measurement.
{"formula": "BP", "space_group": "P6_3mc", "property": "thermal expansion", "method": {"name": "the quasi-harmonic approximation to first order (Grüneisen's relation), by finite displacements in r²SCAN", "program": "The DFT code for the forces and stresses, with our own scripts for the phonons and their sums", "known_error": "In our test of r²SCAN on 31 insulators without moments, mostly simple and all bonded in three dimensions, the mean coefficient near 300 K was typically 9% from the measured one, and nine in ten were within 20%, while the seven whose axes were compared, all uniaxial, were typically 1 × 10⁻⁶/K off along an axis and 4 at worst, which a crystal that expands more may exceed."}, "notes": ["The phonons are frozen waves at 14 special wavevectors, in supercells of up to 24 atoms, with the crystal pulled and pushed by up to 0.8%.", "The modes and the stiffness are kept as at 0 K, so above 300 K a real crystal's coefficient usually rises further than these do.", "The full quasi-harmonic approximation, which lets the crystal soften as it swells and here, as a simplification, takes each frequency as a straight line in the strain, tends to overshoot in insulators.", "The listed modes are at the volume of 0 K, and their Grüneisen parameters are for pressure from all sides. A single mode's is less sure than a group's, above all at a low frequency.", "Left out are defects, melting and other changes of phase, and any anharmonicity beyond the modes' shift with strain.", "A mean coefficient is over the directions, and at one temperature unless a range is named. The bulk moduli are Reuss's bound. Those at 0 and 300 K are the static lattice's at those temperatures' volumes, so they have only the softening that comes from swelling. The modes are grouped by frequency, and their Grüneisen parameters are weighted by heat capacity. Those, the thermal pressures and any compliances are at the volume of 0 K with zero-point motion, and the mean coefficient is the thermal pressure over three times the modulus there.", "Wavevectors q are in the reciprocal axes of the conventional cell.", "The remaining notes are on the crystal's structure and ground state.", "A real form can lie above another if it is made at high pressure or temperature. DFT can also misrank two forms, as r²SCAN puts rutile above anatase, and hcp Co above bcc.", "The gap in r²SCAN is typically 20 to 30% too narrow, by our tests."], "values": {"mean_linear_expansion_at_300_K_1e-6_per_K": 3.1, "expansion_by_axis_at_300_K_1e-6_per_K": {"a": 3.1, "b": 3.1, "c": 3.2}, "thermal_pressure_by_axis_at_300_K_MPa_per_K": {"a": 1.5, "b": 1.5, "c": 1.6}, "compliances_at_0_K_per_TPa": {"S11 + S12": 2.12, "S13": -0.09, "S33": 2.15}, "mean_linear_expansion_by_temperature_1e-6_per_K": {"100 K": 0.3, "200 K": 1.7, "300 K": 3.1, "400 K": 4.1, "500 K": 4.8, "700 K": 5.4, "1000 K": 5.9, "1300 K": 6.0}, "mean_linear_expansion_from_300_to_1000_K_1e-6_per_K": 5.1, "fully_quasi_harmonic_expansion_at_300_K_1e-6_per_K": 3.1, "mean_gruneisen_parameter_at_300_K": 0.75, "mean_frequency_by_third_of_the_modes_cm-1": {"lowest": 291, "middle": 578, "highest": 766}, "gruneisen_parameter_by_third_of_the_modes": {"lowest": 0.4, "middle": 1.0, "highest": 1.2}, "part_of_mean_expansion_by_third_of_the_modes_1e-6_per_K": {"lowest": 0.8, "middle": 1.3, "highest": 1.0}, "thermal_pressure_at_300_K_MPa_per_K": 1.5, "zero_point_swelling_percent_of_volume": 0.86, "volume_at_300_K_Å3_per_atom": 11.79, "density_at_300_K_g_per_cm3": 2.94, "static_bulk_modulus_GPa": 170, "bulk_modulus_at_0_K_GPa": 165, "bulk_modulus_at_300_K_GPa": 165, "heat_capacity_at_constant_pressure_at_300_K_J_per_K_mol_atoms": 14.7, "specific_heat_at_300_K_J_per_g_K": 0.702, "calculated_wavevectors": [{"at": "q = (0, 0, 1/6)", "percent_of_zone": 1.9, "modes_as_cm-1_and_gruneisen_parameter": [[71, 0.3], [71, 0.3], [130, 1.2], [220, -0.13], [220, -0.13], [497, 1.08], [766, 1.17], [766, 1.17], [767, 1.08], [801, 1.09], [805, 1.01], [805, 1.01]]}, {"at": "A", "percent_of_zone": 0.9, "modes_as_cm-1_and_gruneisen_parameter": [[176, 0.09], [176, 0.09], [176, 0.09], [176, 0.09], [358, 1.15], [358, 1.15], [783, 1.09], [783, 1.09], [783, 1.09], [783, 1.09], [788, 1.08], [788, 1.08]]}, {"at": "q = (1/6, 0, 1/6)", "percent_of_zone": 11.1, "modes_as_cm-1_and_gruneisen_parameter": [[156, 0.4], [164, 0.6], [248, 1.03], [260, 0.04], [318, 0.51], [475, 0.95], [719, 1.17], [743, 1.25], [768, 1.19], [785, 1.07], [786, 1.18], [806, 1.06]]}, {"at": "q = (1/6, 0, 1/2)", "percent_of_zone": 5.6, "modes_as_cm-1_and_gruneisen_parameter": [[223, 0.25], [223, 0.25], [273, 0.64], [273, 0.64], [363, 1.0], [363, 1.0], [748, 1.16], [748, 1.16], [761, 1.16], [761, 1.16], [794, 1.13], [794, 1.13]]}, {"at": "q = (1/3, 0, 1/6)", "percent_of_zone": 11.1, "modes_as_cm-1_and_gruneisen_parameter": [[222, 0.11], [252, 0.33], [300, -0.03], [401, 0.79], [416, 0.72], [470, 0.91], [693, 1.27], [716, 1.39], [740, 1.32], [764, 1.18], [775, 1.17], [801, 1.12]]}, {"at": "q = (1/3, 0, 1/2)", "percent_of_zone": 5.6, "modes_as_cm-1_and_gruneisen_parameter": [[271, 0.11], [271, 0.11], [307, 0.39], [307, 0.39], [461, 0.98], [461, 0.98], [724, 1.3], [724, 1.3], [736, 1.28], [736, 1.28], [788, 1.1], [788, 1.1]]}, {"at": "q = (1/2, 0, 1/6)", "percent_of_zone": 5.6, "modes_as_cm-1_and_gruneisen_parameter": [[240, -0.06], [305, 0.34], [311, -0.12], [387, 0.47], [483, 0.83], [489, 0.98], [703, 1.3], [708, 1.44], [724, 1.36], [756, 1.19], [759, 1.22], [800, 1.15]]}, {"at": "L", "percent_of_zone": 2.8, "modes_as_cm-1_and_gruneisen_parameter": [[284, 0.0], [284, 0.0], [306, 0.19], [306, 0.19], [514, 0.98], [514, 0.98], [722, 1.38], [722, 1.38], [729, 1.33], [729, 1.33], [780, 1.06], [780, 1.06]]}, {"at": "q = (1/6, 1/6, 1/6)", "percent_of_zone": 11.1, "modes_as_cm-1_and_gruneisen_parameter": [[226, 0.33], [255, 0.56], [326, 0.46], [352, 0.8], [386, 0.56], [454, 0.86], [690, 1.23], [721, 1.33], [752, 1.29], [757, 1.21], [785, 1.12], [790, 1.21]]}, {"at": "q = (1/6, 1/6, 1/2)", "percent_of_zone": 5.6, "modes_as_cm-1_and_gruneisen_parameter": [[290, 0.46], [290, 0.46], [310, 0.47], [310, 0.47], [413, 0.94], [413, 0.94], [726, 1.27], [726, 1.27], [742, 1.2], [742, 1.2], [783, 1.19], [783, 1.19]]}, {"at": "q = (1/3, 1/6, 1/6)", "percent_of_zone": 22.2, "modes_as_cm-1_and_gruneisen_parameter": [[290, 0.33], [317, 0.42], [365, 0.37], [392, 0.44], [442, 0.85], [473, 0.86], [676, 1.26], [699, 1.32], [733, 1.41], [748, 1.32], [757, 1.26], [790, 1.22]]}, {"at": "q = (1/3, 1/6, 1/2)", "percent_of_zone": 11.1, "modes_as_cm-1_and_gruneisen_parameter": [[294, 0.18], [294, 0.18], [354, 0.41], [354, 0.41], [484, 0.94], [484, 0.94], [707, 1.35], [707, 1.35], [732, 1.26], [732, 1.26], [770, 1.23], [770, 1.23]]}, {"at": "q = (1/3, 1/3, 1/6)", "percent_of_zone": 3.7, "modes_as_cm-1_and_gruneisen_parameter": [[343, 0.39], [343, 0.39], [392, 0.39], [440, 0.39], [440, 0.94], [440, 0.94], [669, 1.28], [669, 1.28], [738, 1.37], [738, 1.37], [747, 1.47], [788, 1.25]]}, {"at": "H", "percent_of_zone": 1.9, "modes_as_cm-1_and_gruneisen_parameter": [[292, 0.07], [292, 0.07], [419, 0.42], [419, 0.42], [474, 1.01], [474, 1.01], [690, 1.38], [690, 1.38], [730, 1.2], [730, 1.2], [762, 1.36], [762, 1.36]]}]}, "measured": ["Measured on BP (F-43m): bulk modulus 173 GPa.", "Measured on BP (F-43m): bulk modulus 175 GPa (polycrystal, 298 K).", "Measured on BP (F-43m): bulk modulus 172 GPa.", "Measured on BP (sphalerite, F-43m): density 2.9 g/cm³ (low-temperature form).", "Measured on BP (cubic, F-43m): density 2.97 g/cm³ (theoretical density).", "Measured on BP (cubic, F-43m): density 2.9 g/cm³ (298 K).", "Measured on BP (zincblende, F-43m): heat capacity 7.5 cal/(mol K).", "Measured on BP (cubic, F-43m): heat capacity 29.6 J/(mol K), or 14.8 J/(K·mol of atoms).", "Measured on BP (cubic, F-43m): heat capacity 29.6 J/(mol K).", "Measured on BP (F-43m): linear thermal expansion coefficient 2.94 10⁻⁶/K (300 K, handbook value).", "Measured on BP (zincblende, F-43m): linear thermal expansion coefficient 3.65 10⁻⁶/K.", "Measured on BP (F-43m): linear thermal expansion coefficient 3.6 10⁻⁶/K (300 K).", "Measured on BP (F-43m): linear thermal expansion coefficient 3 10⁻⁶/K (300 K).", "Measured on BP (zincblende, F-43m): linear thermal expansion coefficient 2.94 10⁻⁶/K.", "Measured on BP (F-43m): volume 11.68 Å³/atom (diffraction).", "Measured on BP (F-43m): volume 11.77 Å³/atom (diffraction)."], "structure": {"cell": {"a": 3.191, "c": 5.295}, "sites": [["B", "2b", "1/3", "2/3", 0], ["P", "2b", "1/3", "2/3", 0.3742]], "relaxed_in": "r²SCAN", "starting_structure": "a calculated one from the Materials Project"}, "ground_state": {"method": "r²SCAN", "program": "dft", "energy_above_hull_meV_per_atom": 14, "magnetic_order": "none"}, "notes_on_the_results": {"notes": ["As a check, a set that samples the zone more coarsely (4 special wavevectors, in supercells of up to 16 atoms) gives a mean coefficient of 3.1 × 10⁻⁶/K and a mean Grüneisen parameter of 0.73, both at 300 K. Along an axis the two sets' coefficients differ by up to 0.1 × 10⁻⁶/K. Both sets were chosen by the learned potentials PET-OMAD and PET-MAD, which give 3.1 and 3.3 × 10⁻⁶/K for the mean coefficient at 300 K, on structures that the potentials relaxed and DFT didn't.", "In the coarser set of wavevectors, the Grüneisen parameters of the groups of modes differ by up to 0.02, and their mean frequencies by up to 1%.", "Modes with a negative Grüneisen parameter cancel under 1% of what the rest adds to the mean coefficient. In the coarser set that share is 1%.", "In DFT the crystal has no imaginary mode at the wavevectors that were calculated for these numbers, near the volume that zero-point motion gives it. It is stable throughout the zone in the learned potentials PET-OMAD, PET-MAD and PET-OMat, on structures that the potentials relaxed and DFT didn't.", "A separate calculation of its harmonic spectrum, by frozen waves, found no imaginary mode at its own wavevectors.", "The remaining notes are on the crystal's structure and ground state.", "The crystal lies 14 meV per atom above another structure of this formula, a measured one (COD 9008835) in space group F-43m."]}, "run_times": {"this_property": ["The learned potential PET-OMAD, relaxation, and quasi-harmonic phonons in supercells (4-atom unit cell): 34 s on 4 vCPUs (AMD EPYC).", "The learned potential PET-MAD, relaxation, and quasi-harmonic phonons in supercells (4-atom unit cell): 46 s on 4 vCPUs (AMD EPYC).", "The learned potential PET-OMat, relaxation, and quasi-harmonic phonons in supercells (4-atom unit cell): 34 s on 4 vCPUs (AMD EPYC).", "r²SCAN single point, 36 runs: from 4 s (4 atoms, 600 k-points) to 13 s (8 atoms, 280 k-points) on 4 vCPUs (AMD EPYC), summing to 5.2 min.", "r²SCAN single point, 320 runs: from 4 s (16 atoms, 120 k-points) to 14 s (24 atoms, 96 k-points) on 16 vCPUs (AMD EPYC), summing to 47 min.", "Together these used 13 vCPU-hours."]}}